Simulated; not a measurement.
{"formula": "Ti3B2", "space_group": "P4/mbm", "property": "altermagnetism and spin splitting", "method": {"name": "r²SCAN", "program": "our DFT code", "known_error": "Its classing of a given order agreed with a second analysis for all 137 antiferromagnets in our tests, so it is as sure as the calculated order and structure."}, "notes": ["The remaining notes are on the crystal's structure and ground state.", "r²SCAN can give a metal moments that are too large, or that the real one lacks, and can choose the wrong order."], "structure": {"cell": {"a": 6.048, "c": 3.235}, "sites": [["Ti", "2a", 0, 0, 0], ["Ti", "4h", 0.1791, 0.6791, 0.5], ["B", "4g", 0.3968, 0.8968, 0]], "relaxed_in": "r²SCAN", "starting_structure": "a calculated one from the Open Quantum Materials Database"}, "values": {"is_altermagnet": false, "largest_spin_moment_within_a_sphere_μB": 0.87, "best_other_order_less_best_altermagnet_meV_per_magnetic_atom": -85}, "ground_state": {"method": "r²SCAN", "program": "our DFT code", "energy_above_hull_meV_per_atom": 77, "magnetic_order": "antiferromagnetic"}, "repeats": [{"of": "an analysis of altermagnetism", "report": ["VASP calculated it again in r²SCAN, from its magnetic order and with no atom moved. The largest moment in an atom's sphere is 0.87 μB, where it was 0.87.", "Spin symmetry: it isn't an altermagnet, since a translation takes one spin's atoms to the other's, which makes the two spins' bands the same at every k-point. VASP made no search of its own for magnetic orders. It recalculated the best order that isn't an altermagnet and the ground state's best order that is one, with 2 more of that sort which the ground state had put up to 25 meV per magnetic atom higher still. Against the best order that isn't an altermagnet, the lowest of those rivals lies 87 meV per magnetic atom higher. That compares the best order of each sort on the structure and k-points of the search's rougher runs, and so leaves out what each gains by relaxing."], "run_times": {"this_calculation": ["VASP, r²SCAN single point, 2 runs (spin-polarised): 5.9 min (20 atoms, 3×3×3 k-mesh, light settings) and 6.0 min (10 atoms, 384 k-points) on 4 vCPUs.", "VASP, r²SCAN single point, 4 runs (spin-polarised): from 2.3 min (10 atoms, 384 k-points) to 11 min (20 atoms, 192 k-points) on 16 vCPUs, summing to 24 min.", "Together these used 7.1 vCPU-hours."]}}], "notes_on_the_results": {"notes": ["In the calculated order, spins are opposed in all of the Ti1–Ti1 pairs at 3.23 Å and in none at 4.28 Å. An element's sites are numbered as they come in the structure. The real crystal's pattern can be another.", "It isn't an altermagnet, since a translation takes one spin's atoms to the other's, which makes the two spins' bands the same at every k-point. Of the orders that were searched, the best altermagnet lies 85 meV per magnetic atom higher. That compares the best order of each sort on the structure and k-points of the search's rougher runs, and so leaves out what each gains by relaxing."]}}